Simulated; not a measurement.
{"fragment": "NH3", "formula": "H3N", "covered_by": "O*, 14 in the cell, or 13.8 a nm²", "face": "Ru(0001)", "about": "Part of a network of reactions for the thermal atomic layer deposition of Ru on itself. The slab was cut from the crystal at rev-vdW-DF2's lattice (a = 2.711, c = 4.276 Å), and is 6.4 Å thick, with its lowest 50% of atoms held. In rev-vdW-DF2's tests of this slab with Cl, CO and an adatom, a finer k-mesh than the energies' moved an energy of adsorption by up to 0.01 eV (0.5%), a wider cell (where the site was the same) by 0.01 eV (0.6%), and more held layers by 0.07 eV (3.3%), where the percentages are of those energies' mean size.", "method": "Plane-wave PAW DFT in our DFT code. rev-vdW-DF2 made the structures and vibrations, from starts that learned potentials proposed, and r²SCAN+rVV10, optB88-vdW and RPBE are single points on those structures. optB88-vdW is close kin to rev-vdW-DF2, so their agreement shows little. RPBE has no dispersion, so it binds large fragments too weakly, to the slab and to each other. A star marks what is adsorbed. Energies are electronic, with no zero-point energy unless they say so. PET-MAD ran with D3 dispersion. The slab is Ru64, with its lowest 32 atoms held, in a cell of 1.02 nm² by 22.5 Å, with a dipole correction. Its k-mesh is 2×2 shifted for structures and 3×3 shifted for energies, which are extrapolated from a Gaussian smearing of 0.2 eV. Each energy had a search for lower electronic states. rev-vdW-DF2's also tested for a magnet, and the other methods have spin only where it found one. In a bond or a structure the slab's atoms are marked (s) and the layer's (l), and z is from the slab's highest atom under the layer alone. Atoms count as bonded within 1.22 times the sum of their covalent radii plus 0.1 Å, and hollows of different stacking aren't told apart. Wavenumbers are with the slab held still, so by the reduced mass the stretch of a bond to one of its atoms is too low, by up to about half where that atom is much the lighter. The layer is held still too, so the stretch of a heavy atom's bond to one of its light atoms can be several times too low. The layer's copies are spectators, and whatever the equation names is added to them. Every structure has that same count, which stay whole on the slab but are arranged anew, and its energy is taken against the layer alone, as its own search arranged it, which needn't be the lowest way. What is added can squeeze the spectators into the rest of a small cell, which can cost more than on a wide face at this coverage. Only a metal atom that is added, bare or in a complex, may bond to spectators, and not if one of its ligands is their like. Any other bond to one counts as another species, and so as another step. Whether such a layer would form, or last at a process's temperature, isn't tested here.", "the_layer_alone_in_rev-vdW-DF2": {"copies_by_their_bonds": {"O to 3 Ru": 14}}, "known_errors": ["Against 9 binding energies of H, O and small molecules on Ru, Rh and Ir, derived from measurements, the mean absolute error was 0.33 eV (29% of the mean size) in rev-vdW-DF2, 0.49 (43%) in r²SCAN+rVV10, 0.33 (29%) in optB88-vdW and 0.29 (25%) in RPBE. In rev-vdW-DF2, all of them were too strong. RPBE's error is mostly that of NH₃ and two alkanes, which it binds too weakly or not at all. In rev-vdW-DF2, 7 differences between them of over 0.2 eV (0.61 on average) were 25% off, and 100% had the right sign. So rev-vdW-DF2 missed our pass mark (0.2 eV and 25%, with differences under 50% off and 85% right in sign). Trends between faces are barely tested. No measured case had a halogen, a precursor or a large ligand, or was on Mo or a compound.", "That check is of clean faces. Among spectators only two values were checked, water's binding among O on Ru and CO's barrier to burning among O on Rh (with 0.44 of a layer, against the measured 0.5), and the mean absolute error was 0.18 eV (20% of the mean size) in rev-vdW-DF2, 0.33 (37%) in r²SCAN+rVV10, 0.18 (21%) in optB88-vdW and 0.27 (30%) in RPBE. These are too few for a pass.", "A lower arrangement may exist. A fragment that is no step's reactant has seldom had such a start.", "Of 161 random states and tops on covered faces, a search twice as long from another seed found one lower by over 0.1 eV for 29 (18%), by 1.12 eV at most, and only a higher one for 25. It found one for 1 of the 2 that had none.", "In 14 random cases with no spin in the narrower cells, VASP's r²SCAN+rVV10 gave the saddles' heights over their two ends within 0.008 eV of this program's on average (1.0% of their mean size), and 0.04 eV at worst."], "search": "The learned potential PET-MAD relaxed 72 starts, and then 32 changes to the lowest. Another learned potential relaxed the lowest again. DFT relaxed 4 of the proposed structures.", "reaction": "NH3(g) → NH3*", "its_energy_eV": {"covered": {"rev-vdW-DF2": -0.65, "r²SCAN+rVV10": -0.89, "optB88-vdW": -0.68, "RPBE": 0.14, "range": "1.03 eV, 175% of their mean size (0.24 eV without RPBE)", "signs": "differ, but only by RPBE's"}, "clean": {"rev-vdW-DF2": -1.19, "r²SCAN+rVV10": -1.3, "optB88-vdW": -1.17, "RPBE": -0.64}}, "rise_from_the_clean_face_eV": {"rev-vdW-DF2": 0.53, "r²SCAN+rVV10": 0.41, "optB88-vdW": 0.49, "RPBE": 0.79, "range": "0.38 eV, 68% of their mean size (0.12 eV without RPBE)", "signs": "agree"}, "in_rev-vdW-DF2": {"bonded": "N to 1 Ru", "bonded_on_the_clean_face": "N to 1 Ru", "bonds_to_the_slab_Å": {"N1–Ru(s)": [2.21]}, "own_bonds_Å": {"N1–H2": 1.03, "N1–H3": 1.02, "N1–H4": 1.03}, "bader_charge_e": 0.26, "bader_charges_e": {"N1": -0.99, "H2": 0.43, "H3": 0.41, "H4": 0.41}, "work_function_eV": {"the_layer_alone": 6.62, "with_it": 5.55}, "wavenumbers_cm-1": "110 187 280 339 688 740 1205 1577 1589 3290 3406 3435", "to_the_nearest_spectators_Å": ["H2–O(l) 1.92", "N1–O(l) 2.44", "H4–O(l) 2.87"], "structure_Å": "N1 0.00 0.00 2.23; H2 0.87 -0.51 2.44; H3 0.04 0.94 2.64; H4 -0.80 -0.50 2.64; Ru(s) -0.44 0.25 0.07; O(l) 2.12 -1.22 1.17; O(l) -1.88 1.09 1.12; O(l) -3.15 -1.25 1.19"}, "run_times": ["a search for a fragment's layers with the learned potential PET-MAD (82 atoms): 707 s on 16 vCPUs (AMD EPYC).", "anneals by molecular dynamics, and relaxations with a learned potential, and not DFT (78 atoms): 85 s on one shared H100.", "relaxations with a learned potential, and not DFT, 2 runs (78 to 82 atoms): 1 to 2 s each on one shared H100.", "rev-vdW-DF2 relaxation of a slab in our DFT code, 7 runs (78 to 82 atoms): 42 to 132 s each on 16 vCPUs (AMD EPYC).", "rev-vdW-DF2 single point on a slab in our DFT code, with a search for lower electronic states, 3 runs (78 to 82 atoms): 23 to 328 s each on 16 vCPUs (AMD EPYC).", "a search for a fragment's poses with the learned potential PET-MAD (68 atoms): 71 s on 16 vCPUs (AMD EPYC).", "a search for a fragment's poses among spectators with the learned potential PET-MAD (82 atoms): 213 s on 16 vCPUs (Intel Xeon).", "r²SCAN+rVV10 single point on a slab in our DFT code, with a search for lower electronic states, 2 runs (78 to 82 atoms): 111 to 460 s each on 16 vCPUs (AMD EPYC, Intel Xeon).", "optB88-vdW single point on a slab in our DFT code, with a search for lower electronic states, 2 runs (78 to 82 atoms): 42 to 133 s each on 16 vCPUs (AMD EPYC, Intel Xeon).", "RPBE single point on a slab in our DFT code, with a search for lower electronic states, 2 runs (78 to 82 atoms): 35 to 42 s each on 16 vCPUs (AMD EPYC).", "rev-vdW-DF2 force constants of an adsorbate by finite differences in our DFT code (82 atoms): 364 s on 16 vCPUs (AMD EPYC)."]}